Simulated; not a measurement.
{"formula": "Ta3Sb", "space_group": "Pm-3n", "property": "Seebeck coefficient against doping and temperature", "of": {"carriers": "holes"}, "method": {"name": "Boltzmann equation at a constant relaxation time, on r²SCAN's bands with spin–orbit coupling", "program": "The DFT code and BoltzTraP2 26.3.1", "known_error": "In our tests on six undoped semimetals at 300 K, it had the wrong sign in four, and missed the measured coefficients by 9 to 177 μV/K. In later tests with the DFT code on ScAs and WSi₂, whose bands overlap by over 1 eV, it had the right signs, and missed their small coefficients by up to 7 μV/K. Our only test on a doped crystal whose bands overlap by over 0.1 eV in r²SCAN was Cu₃SbSe₄, which is really a semiconductor, and there it missed measured coefficients by up to 340 μV/K."}, "notes": ["BoltzTraP2 interpolated the bands from 462 k-points that symmetry leaves distinct, and misses further points near the edges by about 1 meV.", "Each mass is that of one parabolic band with as many holes and the same conductivity or Seebeck coefficient. Those are of the holes alone, and count the undoped crystal's own among them.", "While one sign of carrier conducts, the coefficient depends on how the relaxation time changes with energy, and not on its length. The second set of values has scattering in proportion to the density of states, which in doped crystals missed measurements by more, nearly always falling short, and sometimes had the wrong sign. Among undoped semimetals it had the measured sign in CoSi, NbP, NbAs, TaAs and ScAs, but on r²SCAN's bands not in Fe₂VAl.", "Doping only moves the Fermi level in the static crystal's bands, which is crude at 10²¹ per cm³. Phonon drag and polarons are left out, and whether the crystal can be so doped or so heated isn't calculated."], "caution": "Some of these results are doubtful; see the notes after them.", "values": {"net_doping_per_cm3": [1e+18, 1e+19, 1e+20, 1e+21], "seebeck_coefficient_microvolt_per_K": {"300 K": [6, 6, 8, 25], "600 K": [13, 13, 16, 40], "900 K": [14, 15, 18, 45]}, "seebeck_coefficient_with_scattering_by_density_of_states_microvolt_per_K": {"300 K": [-16, -16, -16, -7], "600 K": [-30, -30, -29, -18], "900 K": [-42, -42, -42, -33]}, "conductivity_over_relaxation_time_1e18_per_ohm_m_s": {"300 K": [65, 65, 66, 74], "600 K": [73, 73, 73, 81], "900 K": [84, 84, 85, 91]}, "undoped_seebeck_coefficient_microvolt_per_K": {"300 K": 6, "600 K": 13, "900 K": 14}, "undoped_seebeck_coefficient_with_scattering_by_density_of_states_microvolt_per_K": {"300 K": -16, "600 K": -30, "900 K": -42}, "undoped_conductivity_over_relaxation_time_1e18_per_ohm_m_s": {"300 K": 65, "600 K": 73, "900 K": 84}, "undoped_carriers_of_each_sign_per_cm3": {"300 K": 6.7e+20, "600 K": 8.1e+20, "900 K": 1e+21}, "fermi_level_below_the_valence_band_top_eV": {"300 K": [0.21, 0.21, 0.22, 0.28], "600 K": [0.2, 0.2, 0.21, 0.27], "900 K": [0.19, 0.19, 0.19, 0.25]}, "conductivity_mass_in_electron_masses": {"300 K": [0.47, 0.47, 0.48, 0.56], "600 K": [0.54, 0.54, 0.55, 0.63], "900 K": [0.66, 0.66, 0.66, 0.73]}, "seebeck_mass_in_electron_masses": {"300 K": [1.5, 1.5, 1.5, 1.9], "600 K": [1.8, 1.8, 1.8, 2.1], "900 K": [2.1, 2.1, 2.2, 2.4]}, "highest_power_factor_over_relaxation_time_1e10_W_per_m_K2_s": {"300 K": 4.6, "600 K": 13, "900 K": 18}, "doping_at_that_power_factor_per_cm3": {"300 K": 1e+21, "600 K": 1e+21, "900 K": 1e+21}, "seebeck_coefficient_at_that_power_factor_microvolt_per_K": {"300 K": 25, "600 K": 40, "900 K": 45}, "overlap_of_these_bands_eV": 0.34}, "structure": {"cell": {"a": 5.27}, "sites": [["Ta", "6c", 0.25, 0, 0.5], ["Sb", "2a", 0, 0, 0]], "relaxed_in": "r²SCAN", "starting_structure": "a measured one from the Crystallography Open Database"}, "ground_state": {"method": "r²SCAN", "program": "dft", "energy_above_hull_meV_per_atom": 0, "magnetic_order": "none"}, "notes_on_the_results": {"notes": ["The undoped crystal's own electrons and holes change the coefficient by 10 μV/K or more up to 10²¹ per cm³ at 300 K, up to 10²¹ at 600 K and up to 10²¹ at 900 K, and the second set's often at heavier doping and lower temperature too. Those values hang on the overlap, and on giving electrons and holes the same relaxation time. HSE06 gives these bands no gap.", "The bands have an overlap of 0.34 eV, against an overlap of 0.62 eV without spin–orbit coupling. A narrow gap or an overlap can change much with the method, and these results with it.", "Within 0.3 eV of their top, the valence bands have maxima at a point near k = (0.5, 0.5, 0.04) (6 valleys), at M (3 valleys, 0.07 eV lower) and at M (3 valleys, 0.23 eV lower). Here k is in the reciprocal axes of the conventional cell. Valleys with a barrier of under 15 meV between them count as one.", "If the real crystal has a gap, even HSE06 may leave it too narrow or closed, since the structure was relaxed without one, which can move the bonds that set it.", "The undoped values hang on the overlap, and the coefficient above all on the assumption that electrons and holes have the same relaxation time. At 300, 600 and 900 K the two sets disagree even in its sign, so the bands alone don't settle it.", "The highest power factor is sought among the dopings of 10¹⁷ to 10²¹ per cm³ that give the coefficient the carriers' own sign, and leave the Fermi level within 0.5 eV of the overlap. At 300, 600 and 900 K it is still rising at one of those limits. At 300, 600 and 900 K its coefficient is under 100 μV/K in size, so the carriers' own conduction of heat would leave a poor thermoelectric."]}, "run_times": {"this_property": ["r²SCAN+SOC single point with band energies, 4 runs (8 atoms, 500 k-points): from 9 s (bands at 19 k-points) to 24 s (bands at 219 k-points) on 16 vCPUs (AMD EPYC), summing to 72 s.", "BoltzTraP2, band interpolation and Boltzmann transport (8 atoms, 11 bands, 462 irreducible k-points): 13 s on 4 vCPUs (AMD EPYC).", "BoltzTraP2, band interpolation and search for valleys (8 atoms, 11 bands, 462 irreducible k-points): 14 s on 4 vCPUs (AMD EPYC).", "Together these used 21 vCPU-minutes."]}}